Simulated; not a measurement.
{"pair": "C–Si", "atomic_numbers": [6, 14], "series": ["Short-range repulsion between C and another atom", "Short-range repulsion between Si and another atom"], "about": "The energy of two neutral atoms as they're pushed together, over that of the separate atoms in the same method. It sets how an ion scatters and slows in plasma etching, sputtering and implantation. Each value is that of the lowest electronic state found with the nuclei at rest. A real collision can be too fast to stay in that state, and can eject electrons, and in a solid the neighbours change the last few eV.", "method": "All-electron calculations in PySCF, spin-unrestricted, with scalar relativity (spin-free X2C), Gaussian nuclei, density fitting and no spin–orbit coupling. The basis is Dyall's uncontracted all-electron triple-zeta one, to which we added even-tempered diffuse functions, and d and f functions in its gaps. It has no counterpoise correction. Of the functionals, r²SCAN is the main one, and only ωB97M-V has a term for dispersion.", "search": "At each distance r²SCAN searched the spins and the numbers of filled σ, π, δ and φ orbitals, in the like double-zeta basis, with real orbitals and the symmetry C2v. It moved one electron at a time, tried the neighbouring distances' configurations and orbitals, and tried opposite spins on the two atoms. The other methods ranked up to twelve of its configurations within 2 eV of its lowest, in that basis. Its own lowest few and each of theirs were then run in the triple-zeta basis, where each method gives its lowest. They all start from r²SCAN's orbitals, so they can miss a state that it puts higher or lacks, as where Hartree–Fock would part the two spins further, or slide into another of the same symmetry. No solution's stability was tested, so one may be a saddle point, and too high. For each free atom, up to eight within 2 eV were run in every method. A d-block atom was also run from every high-spin filling of its s and d orbitals, and of their hybrids. Under about 100 eV, Hartree–Fock then made a like search of its own for the pair, and gives the lower of its two results. MP2 and CCSD(T) weren't run on that search's states.", "correlated_methods": "CCSD(T) is unrestricted MP2 in the triple-zeta basis, plus the difference between CCSD(T) and MP2 in the double-zeta one, without its highest empty orbitals. For the pair it's the lowest over the configurations that are lowest in r²SCAN, ωB97M-V or MP2. A run with an amplitude over 0.6 has broken down, and isn't counted, for the pair or for an atom. CCSD(T) also needs the same Hartree–Fock determinant in both bases. So under 100 eV it isn't given where a jump in the difference between their MP2 correlation energies suggests otherwise, as at about 0.2% of points. MP2 and CCSD(T) correlate all 20 electrons.", "formulas": "ZBL, Kr–C and Molière aren't calculations of this pair. They're the general screened Coulomb formulas that simulators of sputtering and implantation use, with the last two on Firsov's screening length, as in SDTrimSP's manual (Mutzke et al., report IPP 2019-02).", "numerical_checks": "A sample of 89 pairs was searched again, about twice as widely. Atoms with open d shells are the hardest to search, and there is one such atom in 39 of those pairs, and two in 14. Of the sample's 1845 distances, the second search was over 0.05 eV lower at 5 (at worst by 0.08 eV, for Mg–La at 2.2 Å, or 4% of its energy of 2.11 eV), and the first at 4 (at worst by 0.12 eV, for Br–Zr at 2 Å, or 7.1% of its energy of -1.67 eV). At 24 test geometries of 12 pairs, a much finer grid, exact integrals on the same density, and dropping fewer nearly dependent functions each moved r²SCAN's repulsion by at most 0.004 eV, and at most 0.7%.", "lab_check": "This sort of pair hasn't been checked against measurements, which we have only for pairs of noble gases. Pairs of noble gases missed our check against 26 curves of 14 pairs, which were fitted to the scattering of fast beams between 1954 and 1974, and mostly come from one review (Leonas, Sov. Phys. Usp. 15, 266 (1973)). At the middles of those curves, from 0.4 to 78 eV, r²SCAN's closest approach is off by a mean 5.4% (the mark was 5%, the signed mean is +3.7% and the worst 13%), CCSD(T)'s by 5.4% and the ZBL formula's by 9.7%. In its changes between pairs, of a mean 0.61 Å, r²SCAN is off by 21% (the mark was a third), with the right sign in 219 of the 222 over 0.1 Å.", "doubts": ["Some of these results are doubtful; see the notes after them."], "free_atoms_in_r²SCAN": {"C": {"spin": 2, "highest_filled_level_eV": -6.57}, "Si": {"spin": 2, "highest_filled_level_eV": -4.9}}, "energies_eV": [{"distance_Å": 0.07, "r²SCAN": 10888.9, "LDA": 10884.3, "PBE0": 10889.5, "ωB97M-V": 10891.7, "Hartree–Fock": 10895.4, "MP2": 10890.5, "CCSD(T)": 10891.4, "ZBL": 10535.0, "Kr–C": 11012.8, "Molière": 10475.9}, {"distance_Å": 0.1, "r²SCAN": 6465.5, "LDA": 6460.2, "PBE0": 6465.4, "ωB97M-V": 6467.3, "Hartree–Fock": 6470.8, "MP2": 6466.0, "CCSD(T)": 6466.7, "ZBL": 6208.2, "Kr–C": 6534.8, "Molière": 6232.5}, {"distance_Å": 0.125, "r²SCAN": 4543.5, "LDA": 4537.7, "PBE0": 4543.1, "ωB97M-V": 4544.7, "Hartree–Fock": 4548.0, "MP2": 4543.3, "CCSD(T)": 4544.0, "ZBL": 4349.4, "Kr–C": 4602.1, "Molière": 4398.4}, {"distance_Å": 0.15, "r²SCAN": 3358.7, "LDA": 3352.3, "PBE0": 3358.2, "ωB97M-V": 3359.2, "Hartree–Fock": 3364.4, "MP2": 3358.6, "CCSD(T)": 3359.4, "ZBL": 3197.2, "Kr–C": 3402.9, "Molière": 3257.1}, {"distance_Å": 0.2, "r²SCAN": 2039.4, "LDA": 2033.1, "PBE0": 2039.2, "ωB97M-V": 2039.9, "Hartree–Fock": 2046.0, "MP2": 2040.2, "CCSD(T)": 2040.9, "ZBL": 1895.5, "Kr–C": 2048.2, "Molière": 1965.9}, {"distance_Å": 0.25, "r²SCAN": 1344.2, "LDA": 1338.6, "PBE0": 1344.3, "ωB97M-V": 1344.9, "Hartree–Fock": 1351.1, "MP2": 1345.6, "CCSD(T)": 1346.3, "ZBL": 1217.4, "Kr–C": 1340.7, "Molière": 1294.3}, {"distance_Å": 0.3, "r²SCAN": 917.9, "LDA": 913.0, "PBE0": 917.8, "ωB97M-V": 918.3, "Hartree–Fock": 923.8, "MP2": 918.7, "CCSD(T)": 919.4, "ZBL": 824.4, "Kr–C": 927.1, "Molière": 904.6}, {"distance_Å": 0.35, "r²SCAN": 639.5, "LDA": 635.3, "PBE0": 639.4, "ωB97M-V": 639.8, "Hartree–Fock": 644.4, "MP2": 639.8, "CCSD(T)": 640.4, "ZBL": 580.2, "Kr–C": 666.2, "Molière": 660.7}, {"distance_Å": 0.4, "r²SCAN": 453.9, "LDA": 450.1, "PBE0": 453.7, "ωB97M-V": 454.0, "Hartree–Fock": 458.0, "MP2": 453.9, "CCSD(T)": 454.4, "ZBL": 420.7, "Kr–C": 492.6, "Molière": 498.8}, {"distance_Å": 0.45, "r²SCAN": 328.3, "LDA": 324.8, "PBE0": 328.2, "ωB97M-V": 328.3, "Hartree–Fock": 332.0, "MP2": 328.1, "CCSD(T)": 328.7, "ZBL": 312.4, "Kr–C": 372.4, "Molière": 386.4}, {"distance_Å": 0.5, "r²SCAN": 242.1, "LDA": 238.8, "PBE0": 242.0, "ωB97M-V": 242.1, "Hartree–Fock": 245.5, "MP2": 241.9, "CCSD(T)": 242.4, "ZBL": 236.8, "Kr–C": 286.6, "Molière": 305.4}, {"distance_Å": 0.6, "r²SCAN": 139.5, "LDA": 136.6, "PBE0": 139.4, "ωB97M-V": 139.4, "Hartree–Fock": 142.6, "MP2": 139.3, "CCSD(T)": 139.8, "ZBL": 142.7, "Kr–C": 177.1, "Molière": 199.4}, {"distance_Å": 0.7, "r²SCAN": 85.89, "LDA": 83.36, "PBE0": 85.77, "ωB97M-V": 85.73, "Hartree–Fock": 88.78, "MP2": 85.74, "CCSD(T)": 86.19, "ZBL": 90.36, "Kr–C": 114.5, "Molière": 135.7}, {"distance_Å": 0.8, "r²SCAN": 54.95, "LDA": 52.84, "PBE0": 54.87, "ωB97M-V": 54.75, "Hartree–Fock": 57.75, "MP2": 54.83, "CCSD(T)": 55.23, "ZBL": 59.44, "Kr–C": 76.59, "Molière": 94.91}, {"distance_Å": 0.9, "r²SCAN": 34.86, "LDA": 33.03, "PBE0": 34.82, "ωB97M-V": 34.66, "Hartree–Fock": 37.67, "MP2": 34.76, "CCSD(T)": 35.07, "ZBL": 40.26, "Kr–C": 52.69, "Molière": 67.7}, {"distance_Å": 1.0, "r²SCAN": 20.81, "LDA": 19.09, "PBE0": 20.78, "ωB97M-V": 20.64, "Hartree–Fock": 23.7, "MP2": 20.72, "CCSD(T)": 20.91, "ZBL": 27.91, "Kr–C": 37.1, "Molière": 48.99}, {"distance_Å": 1.1, "r²SCAN": 11.06, "LDA": 9.394, "PBE0": 11.05, "ωB97M-V": 10.95, "Hartree–Fock": 14.03, "MP2": 11.01, "CCSD(T)": 11.05, "ZBL": 19.72, "Kr–C": 26.62, "Molière": 35.85}, {"distance_Å": 1.2, "r²SCAN": 4.584, "LDA": 3.014, "PBE0": 4.642, "ωB97M-V": 4.578, "Hartree–Fock": 7.413, "MP2": 4.945, "CCSD(T)": 4.696, "ZBL": 14.16, "Kr–C": 19.4, "Molière": 26.46}, {"distance_Å": 1.3, "r²SCAN": 0.559, "LDA": -0.928, "PBE0": 0.664, "ωB97M-V": 0.643, "Hartree–Fock": 2.849, "MP2": 1.141, "CCSD(T)": 0.75, "ZBL": 10.31, "Kr–C": 14.33, "Molière": 19.68}, {"distance_Å": 1.4, "r²SCAN": -1.942, "LDA": -3.178, "PBE0": -1.89, "ωB97M-V": -1.859, "Hartree–Fock": -0.014, "MP2": -1.668, "CCSD(T)": -1.591, "ZBL": 7.595, "Kr–C": 10.69, "Molière": 14.72}, {"distance_Å": 1.5, "r²SCAN": -3.541, "LDA": -4.537, "PBE0": -3.466, "ωB97M-V": -3.425, "Hartree–Fock": -1.587, "MP2": -3.149, "CCSD(T)": -3.185, "ZBL": 5.66, "Kr–C": 8.055, "Molière": 11.07}], "closest_approach": {"about": "The turning point of a head-on collision with that energy in the centre-of-mass frame, by interpolating each method's energies.", "values": [{"energy_eV": 1, "distance_Å": {"r²SCAN": 1.286, "LDA": 1.245, "PBE0": 1.29, "ωB97M-V": 1.289, "Hartree–Fock": 1.358, "MP2": 1.304, "CCSD(T)": 1.292, "ZBL": 2.168, "Kr–C": 2.306, "Molière": 2.397}, "formulas'_errors_in_%_of_r²SCAN's_distance": {"ZBL": 68.5, "Kr–C": 79.3, "Molière": 86.3}, "of_the_methods_but_Hartree–Fock": {"spread_in_%_of_r²SCAN's_distance": 4.6, "against_ZBL": "all stop the atoms closer together"}}, {"energy_eV": 3, "distance_Å": {"r²SCAN": 1.234, "LDA": 1.2, "PBE0": 1.236, "ωB97M-V": 1.235, "Hartree–Fock": 1.296, "MP2": 1.247, "CCSD(T)": 1.237, "ZBL": 1.728, "Kr–C": 1.869, "Molière": 1.977}, "formulas'_errors_in_%_of_r²SCAN's_distance": {"ZBL": 40.1, "Kr–C": 51.4, "Molière": 60.2}, "of_the_methods_but_Hartree–Fock": {"spread_in_%_of_r²SCAN's_distance": 3.7, "against_ZBL": "all stop the atoms closer together"}}, {"energy_eV": 10, "distance_Å": {"r²SCAN": 1.114, "LDA": 1.092, "PBE0": 1.114, "ωB97M-V": 1.112, "Hartree–Fock": 1.156, "MP2": 1.114, "CCSD(T)": 1.114, "ZBL": 1.31, "Kr–C": 1.423, "Molière": 1.536}, "formulas'_errors_in_%_of_r²SCAN's_distance": {"ZBL": 17.6, "Kr–C": 27.8, "Molière": 37.9}, "of_the_methods_but_Hartree–Fock": {"spread_in_%_of_r²SCAN's_distance": 1.9, "against_ZBL": "all stop the atoms closer together"}}, {"energy_eV": 30, "distance_Å": {"r²SCAN": 0.931, "LDA": 0.919, "PBE0": 0.93, "ωB97M-V": 0.929, "Hartree–Fock": 0.95, "MP2": 0.93, "CCSD(T)": 0.932, "ZBL": 0.98, "Kr–C": 1.063, "Molière": 1.158}, "formulas'_errors_in_%_of_r²SCAN's_distance": {"ZBL": 5.3, "Kr–C": 14.3, "Molière": 24.5}, "of_the_methods_but_Hartree–Fock": {"spread_in_%_of_r²SCAN's_distance": 1.4, "against_ZBL": "all stop the atoms closer together"}}, {"energy_eV": 100, "distance_Å": {"r²SCAN": 0.668, "LDA": 0.662, "PBE0": 0.667, "ωB97M-V": 0.667, "Hartree–Fock": 0.674, "MP2": 0.667, "CCSD(T)": 0.668, "ZBL": 0.677, "Kr–C": 0.733, "Molière": 0.785}, "formulas'_errors_in_%_of_r²SCAN's_distance": {"ZBL": 1.4, "Kr–C": 9.8, "Molière": 17.6}, "of_the_methods_but_Hartree–Fock": {"spread_in_%_of_r²SCAN's_distance": 0.9, "against_ZBL": "all stop the atoms closer together"}}, {"energy_eV": 300, "distance_Å": {"r²SCAN": 0.4645, "LDA": 0.4626, "PBE0": 0.4644, "ωB97M-V": 0.4645, "Hartree–Fock": 0.4664, "MP2": 0.4644, "CCSD(T)": 0.4647, "ZBL": 0.4571, "Kr–C": 0.4911, "Molière": 0.504}, "formulas'_errors_in_%_of_r²SCAN's_distance": {"ZBL": -1.6, "Kr–C": 5.7, "Molière": 8.5}, "of_the_methods_but_Hartree–Fock": {"spread_in_%_of_r²SCAN's_distance": 0.4, "against_ZBL": "all stop the atoms farther apart"}}, {"energy_eV": 1000, "distance_Å": {"r²SCAN": 0.2885, "LDA": 0.2878, "PBE0": 0.2885, "ωB97M-V": 0.2885, "Hartree–Fock": 0.2893, "MP2": 0.2886, "CCSD(T)": 0.2887, "ZBL": 0.2745, "Kr–C": 0.2892, "Molière": 0.2853}, "formulas'_errors_in_%_of_r²SCAN's_distance": {"ZBL": -4.8, "Kr–C": 0.3, "Molière": -1.1}, "of_the_methods_but_Hartree–Fock": {"spread_in_%_of_r²SCAN's_distance": 0.3, "against_ZBL": "all stop the atoms farther apart"}}, {"energy_eV": 3000, "distance_Å": {"r²SCAN": 0.1603, "LDA": 0.1601, "PBE0": 0.1603, "ωB97M-V": 0.1603, "Hartree–Fock": 0.1605, "MP2": 0.1603, "CCSD(T)": 0.1603, "ZBL": 0.1556, "Kr–C": 0.1614, "Molière": 0.1574}, "formulas'_errors_in_%_of_r²SCAN's_distance": {"ZBL": -3.0, "Kr–C": 0.7, "Molière": -1.8}, "of_the_methods_but_Hartree–Fock": {"spread_in_%_of_r²SCAN's_distance": 0.1, "against_ZBL": "all stop the atoms farther apart"}}]}, "momentum_transfer_cross_section": {"about": "The classical scattering integral of 1 − cos θ over the impact area, at that energy in the centre-of-mass frame, by our own quadrature. A calculated curve counts only where it's positive, so the pair's attraction is left out. The nuclear stopping is the energy that the moving atom loses to one at rest, integrated over the impact area, and so is that area times half its loss in a head-on collision. It's for the elements' mean masses, and leaves out electronic stopping.", "values": [{"energy_eV": 100, "area_Å²": {"r²SCAN": 1.8, "LDA": 1.77, "PBE0": 1.8, "ωB97M-V": 1.8, "Hartree–Fock": 1.85, "MP2": 1.8, "CCSD(T)": 1.81, "ZBL": 1.85, "Kr–C": 2.17, "Molière": 2.55}, "formulas'_errors_in_%_of_r²SCAN's_area": {"ZBL": 2.3, "Kr–C": 20.2, "Molière": 41.1}, "nuclear_stopping": {"C on Si": {"energy_in_the_laboratory_eV": 143, "eV_Å²": {"r²SCAN": 108.0, "ZBL": 111.0}}, "Si on C": {"energy_in_the_laboratory_eV": 334, "eV_Å²": {"r²SCAN": 253.0, "ZBL": 259.0}}}}, {"energy_eV": 300, "area_Å²": {"r²SCAN": 0.897, "LDA": 0.888, "PBE0": 0.897, "ωB97M-V": 0.897, "Hartree–Fock": 0.907, "MP2": 0.896, "CCSD(T)": 0.899, "ZBL": 0.885, "Kr–C": 1.03, "Molière": 1.14}, "formulas'_errors_in_%_of_r²SCAN's_area": {"ZBL": -1.4, "Kr–C": 14.9, "Molière": 26.8}, "nuclear_stopping": {"C on Si": {"energy_in_the_laboratory_eV": 428, "eV_Å²": {"r²SCAN": 161.0, "ZBL": 159.0}}, "Si on C": {"energy_in_the_laboratory_eV": 1001, "eV_Å²": {"r²SCAN": 377.0, "ZBL": 372.0}}}}, {"energy_eV": 1000, "area_Å²": {"r²SCAN": 0.374, "LDA": 0.372, "PBE0": 0.374, "ωB97M-V": 0.374, "Hartree–Fock": 0.376, "MP2": 0.374, "CCSD(T)": 0.374, "ZBL": 0.346, "Kr–C": 0.392, "Molière": 0.395}, "formulas'_errors_in_%_of_r²SCAN's_area": {"ZBL": -7.5, "Kr–C": 4.8, "Molière": 5.8}, "nuclear_stopping": {"C on Si": {"energy_in_the_laboratory_eV": 1428, "eV_Å²": {"r²SCAN": 224.0, "ZBL": 207.0}}, "Si on C": {"energy_in_the_laboratory_eV": 3338, "eV_Å²": {"r²SCAN": 524.0, "ZBL": 484.0}}}}, {"energy_eV": 3000, "area_Å²": {"r²SCAN": 0.135, "LDA": 0.135, "PBE0": 0.135, "ωB97M-V": 0.135, "Hartree–Fock": 0.136, "MP2": 0.135, "CCSD(T)": 0.135, "ZBL": 0.124, "Kr–C": 0.136, "Molière": 0.132}, "formulas'_errors_in_%_of_r²SCAN's_area": {"ZBL": -8.1, "Kr–C": 0.7, "Molière": -2.8}, "nuclear_stopping": {"C on Si": {"energy_in_the_laboratory_eV": 4283, "eV_Å²": {"r²SCAN": 243.0, "ZBL": 223.0}}, "Si on C": {"energy_in_the_laboratory_eV": 10015, "eV_Å²": {"r²SCAN": 569.0, "ZBL": 522.0}}}}]}, "electronic_states": {"about": "In r²SCAN. The screening is the energy as a share of the bare nuclei's repulsion. The spin is the excess of electrons with one spin over those with the other, or 2S. Where S² is well over S(S + 1), the determinant mixes several spin states, and its spin needn't be the true ground state's. Other methods' spins are given where their lowest configuration's differs. A dipole is positive if the second atom's end is. The next configuration's energy is over the lowest's, and is given only where one that was run lies within 1 eV. It has to differ in its numbers of σ, π, δ or φ electrons, or of doubly filled orbitals.", "values": [{"distance_Å": 0.07, "screening": 0.63, "electrons": "12 σ, 8 π", "spin": 2, "S²": 2.0, "highest_filled_level_eV": -2.13, "dipole_D": 3.6, "next_configuration_eV": 0.25, "starts_tried": 16}, {"distance_Å": 0.1, "screening": 0.535, "electrons": "12 σ, 8 π", "spin": 2, "S²": 2.0, "highest_filled_level_eV": -2.39, "dipole_D": 4.86, "next_configuration_eV": 0.72, "starts_tried": 13}, {"distance_Å": 0.125, "screening": 0.47, "electrons": "12 σ, 8 π", "spin": 2, "S²": 2.0, "highest_filled_level_eV": -2.45, "dipole_D": 4.67, "spin_in_other_methods": {"LDA": 0}, "next_configuration_eV": 0.95, "starts_tried": 13}, {"distance_Å": 0.15, "screening": 0.417, "electrons": "12 σ, 8 π", "spin": 0, "S²": 0.01, "highest_filled_level_eV": -1.99, "dipole_D": -0.22, "spin_in_other_methods": {"Hartree–Fock": 2}, "starts_tried": 8}, {"distance_Å": 0.2, "screening": 0.337, "electrons": "12 σ, 8 π", "spin": 0, "S²": 0.0, "highest_filled_level_eV": -9.91, "dipole_D": -1.77, "starts_tried": 5}, {"distance_Å": 0.25, "screening": 0.278, "electrons": "12 σ, 8 π", "spin": 0, "S²": 0.0, "highest_filled_level_eV": -9.54, "dipole_D": -1.57, "starts_tried": 5}, {"distance_Å": 0.3, "screening": 0.228, "electrons": "12 σ, 8 π", "spin": 0, "S²": 0.0, "highest_filled_level_eV": -8.94, "dipole_D": -1.21, "starts_tried": 5}, {"distance_Å": 0.35, "screening": 0.185, "electrons": "12 σ, 8 π", "spin": 0, "S²": 0.0, "highest_filled_level_eV": -8.27, "dipole_D": -0.93, "starts_tried": 5}, {"distance_Å": 0.4, "screening": 0.15, "electrons": "12 σ, 8 π", "spin": 0, "S²": 0.0, "highest_filled_level_eV": -7.67, "dipole_D": -0.78, "starts_tried": 5}, {"distance_Å": 0.45, "screening": 0.122, "electrons": "12 σ, 8 π", "spin": 0, "S²": 0.0, "highest_filled_level_eV": -7.24, "dipole_D": -0.67, "starts_tried": 5}, {"distance_Å": 0.5, "screening": 0.1, "electrons": "12 σ, 8 π", "spin": 0, "S²": 0.0, "highest_filled_level_eV": -6.98, "dipole_D": -0.53, "starts_tried": 5}, {"distance_Å": 0.6, "screening": 0.0692, "electrons": "12 σ, 8 π", "spin": 0, "S²": 0.0, "highest_filled_level_eV": -6.82, "dipole_D": -0.14, "starts_tried": 5}, {"distance_Å": 0.7, "screening": 0.0497, "electrons": "12 σ, 8 π", "spin": 0, "S²": 0.0, "highest_filled_level_eV": -6.89, "dipole_D": 0.3, "starts_tried": 5}, {"distance_Å": 0.8, "screening": 0.0363, "electrons": "12 σ, 8 π", "spin": 0, "S²": 0.0, "highest_filled_level_eV": -7.04, "dipole_D": 0.63, "starts_tried": 5}, {"distance_Å": 0.9, "screening": 0.0259, "electrons": "12 σ, 8 π", "spin": 0, "S²": 0.0, "highest_filled_level_eV": -7.24, "dipole_D": 0.85, "starts_tried": 5}, {"distance_Å": 1.0, "screening": 0.0172, "electrons": "12 σ, 8 π", "spin": 0, "S²": 0.0, "highest_filled_level_eV": -7.49, "dipole_D": 1.03, "starts_tried": 6}, {"distance_Å": 1.1, "screening": 0.0101, "electrons": "12 σ, 8 π", "spin": 0, "S²": 0.0, "highest_filled_level_eV": -7.82, "dipole_D": 1.24, "starts_tried": 8}, {"distance_Å": 1.2, "screening": 0.00455, "electrons": "12 σ, 8 π", "spin": 0, "S²": 0.26, "highest_filled_level_eV": -7.41, "dipole_D": 1.65, "starts_tried": 15}, {"distance_Å": 1.3, "screening": 0.000601, "electrons": "12 σ, 8 π", "spin": 0, "S²": 0.36, "highest_filled_level_eV": -6.95, "dipole_D": 1.91, "spin_in_other_methods": {"Hartree–Fock": 2, "MP2": 2}, "next_configuration_eV": 0.38, "starts_tried": 16}, {"distance_Å": 1.4, "screening": -0.00225, "electrons": "13 σ, 7 π", "spin": 2, "S²": 2.02, "highest_filled_level_eV": -6.75, "dipole_D": 0.76, "spin_in_other_methods": {"LDA": 0}, "next_configuration_eV": 0.2, "starts_tried": 18}, {"distance_Å": 1.5, "screening": -0.00439, "electrons": "13 σ, 7 π", "spin": 2, "S²": 2.02, "highest_filled_level_eV": -6.41, "dipole_D": 0.98, "next_configuration_eV": 0.66, "starts_tried": 19}]}, "convergence_with_the_basis": [{"distance_Å": 0.15, "r²SCAN_eV": {"double_zeta": 3367.5, "triple_zeta": 3358.7, "quadruple_zeta": 3358.2}, "triple_over_quadruple_in_%": 0.0}, {"distance_Å": 0.45, "r²SCAN_eV": {"double_zeta": 330.0, "triple_zeta": 328.3, "quadruple_zeta": 328.2}, "triple_over_quadruple_in_%": 0.0}, {"distance_Å": 0.9, "r²SCAN_eV": {"double_zeta": 35.47, "triple_zeta": 34.86, "quadruple_zeta": 34.82}, "triple_over_quadruple_in_%": 0.1}, {"distance_Å": 1.2, "r²SCAN_eV": {"double_zeta": 4.786, "triple_zeta": 4.584, "quadruple_zeta": 4.57}, "triple_over_quadruple_in_%": 0.3}], "against_VASP": {"about": "How close VASP's PAW files can come. These are other runs than those above: r²SCAN without spin and with Fermi smearing of 0.3 eV, for the pair and its atoms, so that both codes treat spin and occupations alike. The values are free energies. VASP had its PBE-made files, a cubic box of 11 Å and the stated cutoff. Its error is against PySCF with all electrons, and includes those of its frozen cores, its overlapping spheres, its cutoff and its box, and that of PySCF's basis. The box's reached 3.5% in tests with Cs, at 3 eV. VASP's error is given as a percentage only where the all-electron repulsion is over 3 eV. A null is a run that didn't converge or finish, as VASP's may not where its spheres overlap far.", "values": [{"distance_Å": 0.5, "all_electrons_eV": 240.9, "VASP_eV": {"C and Si at 400 eV": 179.8, "C_h_GW and Si_sv_GW at 900 eV": 235.3}, "error_in_%": {"C and Si at 400 eV": -25.4, "C_h_GW and Si_sv_GW at 900 eV": -2.3}}, {"distance_Å": 0.6, "all_electrons_eV": 138.3, "VASP_eV": {"C and Si at 400 eV": 119.4, "C_h_GW and Si_sv_GW at 900 eV": 142.6}, "error_in_%": {"C and Si at 400 eV": -13.7, "C_h_GW and Si_sv_GW at 900 eV": 3.1}}, {"distance_Å": 0.7, "all_electrons_eV": 84.69, "VASP_eV": {"C and Si at 400 eV": 80.15, "C_h_GW and Si_sv_GW at 900 eV": 88.02}, "error_in_%": {"C and Si at 400 eV": -5.4, "C_h_GW and Si_sv_GW at 900 eV": 3.9}}, {"distance_Å": 0.8, "all_electrons_eV": 53.75, "VASP_eV": {"C and Si at 400 eV": 53.05, "C_h_GW and Si_sv_GW at 900 eV": 55.27}, "error_in_%": {"C and Si at 400 eV": -1.3, "C_h_GW and Si_sv_GW at 900 eV": 2.8}}, {"distance_Å": 0.9, "all_electrons_eV": 33.66, "VASP_eV": {"C and Si at 400 eV": 33.4, "C_h_GW and Si_sv_GW at 900 eV": 34.17}, "error_in_%": {"C and Si at 400 eV": -0.8, "C_h_GW and Si_sv_GW at 900 eV": 1.5}}, {"distance_Å": 1.0, "all_electrons_eV": 19.61, "VASP_eV": {"C and Si at 400 eV": 19.25, "C_h_GW and Si_sv_GW at 900 eV": 19.77}, "error_in_%": {"C and Si at 400 eV": -1.8, "C_h_GW and Si_sv_GW at 900 eV": 0.8}}, {"distance_Å": 1.1, "all_electrons_eV": 9.853, "VASP_eV": {"C and Si at 400 eV": 9.53, "C_h_GW and Si_sv_GW at 900 eV": 9.91}, "error_in_%": {"C and Si at 400 eV": -3.3, "C_h_GW and Si_sv_GW at 900 eV": 0.6}}, {"distance_Å": 1.2, "all_electrons_eV": 3.392, "VASP_eV": {"C and Si at 400 eV": 3.189, "C_h_GW and Si_sv_GW at 900 eV": 3.416}, "error_in_%": {"C and Si at 400 eV": -6.0, "C_h_GW and Si_sv_GW at 900 eV": 0.7}}, {"distance_Å": 1.3, "all_electrons_eV": -0.686, "VASP_eV": {"C and Si at 400 eV": -0.781, "C_h_GW and Si_sv_GW at 900 eV": -0.674}}, {"distance_Å": 1.4, "all_electrons_eV": -3.145, "VASP_eV": {"C and Si at 400 eV": -3.176, "C_h_GW and Si_sv_GW at 900 eV": -3.139}}, {"distance_Å": 1.5, "all_electrons_eV": -4.533, "VASP_eV": {"C and Si at 400 eV": -4.538, "C_h_GW and Si_sv_GW at 900 eV": -4.531}}, {"distance_Å": 1.6, "all_electrons_eV": -5.222, "VASP_eV": {"C and Si at 400 eV": -5.22, "C_h_GW and Si_sv_GW at 900 eV": -5.223}}]}, "notes_on_the_results": {"doubts": ["At 1.2, 1.3 Å a coupled-cluster amplitude is over 0.25, so one determinant describes the pair poorly, and MP2 and CCSD(T) are less sure there."]}, "run_times": ["a free atom's levels in PySCF, in r²SCAN and then Hartree–Fock, to choose its frozen core, 2 runs (1 atoms): 2 s each on 16 vCPUs (AMD EPYC).", "all-electron runs of a free atom in PySCF: a search of its configurations in r²SCAN, and then LDA, PBE0, ωB97M-V, Hartree–Fock, MP2 and CCSD(T), 2 runs (1 atoms): 6 to 12 s each on 16 vCPUs (AMD EPYC).", "all-electron runs of the pair at each distance in PySCF: a search of its configurations in r²SCAN, and then LDA, PBE0, ωB97M-V, Hartree–Fock, MP2 and CCSD(T) (2 atoms): 592 s on 16 vCPUs (AMD EPYC).", "a search of the pair's configurations, in all-electron Hartree–Fock in PySCF (2 atoms): 30 s on 16 vCPUs (AMD EPYC).", "all-electron r²SCAN single points without spin in PySCF, of the pair and its atoms (2 atoms): 20 s on 16 vCPUs (AMD EPYC)."]}